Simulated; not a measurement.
{"formula": "V5Mo4Al", "space_group": "P4/mmm", "property": "relaxed structure and formation energy", "method": {"name": "r²SCAN", "program": "dft", "known_error": "On magnetic metals in our tests, it missed measured formation enthalpies by 0.08 eV per atom and volumes by 2% on average. Its competing phases and elements may have used any of our builds. Put on one zero, their energies agreed within 0.13 meV per atom in nine of ten, but about one magnetic run in fifty ended in another state."}, "notes": ["A learned potential took the relaxation's first steps, and DFT finished it. No distortion of lower symmetry was looked for, except any that an order of spins or orbitals brings, so the crystal may be unstable against one.", "The hull is built from a list of measured and predicted phases of these elements, in the same method. Most of those were relaxed by a learned potential and then loosely by DFT, which in a few left the potential's cell as it was.", "In our tests the cohesive energies of 22 transition metals missed by 0.4 eV per atom on average, and a compound carries its elements' errors in proportion.", "The states at the Fermi level are averaged over about 0.1 eV.", "A label such as V1 counts that element's sites, in the structure's order.", "The formation energy is relative to bcc V, bcc Mo and fcc Al.", "Our list of phases has no other structure of this formula, so none was compared."], "caution": "Some of these results are doubtful; see the notes after them.", "structure": {"cell": {"a": 3.094, "c": 15.016}, "sites": [["V", "1a", 0, 0, 0], ["V", "2g", 0, 0, 0.2008], ["V", "2g", 0, 0, 0.3965], ["Mo", "2h", 0.5, 0.5, 0.1014], ["Mo", "2h", 0.5, 0.5, 0.3047], ["Al", "1d", 0.5, 0.5, 0.5]], "relaxed_in": "r²SCAN", "before_relaxation": {"source": "a calculated one from the Alexandria database", "space_group": "P4/mmm", "cell": {"a": 3.112, "c": 15.013}, "sites": [["V", "1a", 0, 0, 0], ["V", "2g", 0, 0, 0.2019], ["V", "2g", 0, 0, 0.3986], ["Mo", "2h", 0.5, 0.5, 0.1017], ["Mo", "2h", 0.5, 0.5, 0.3062], ["Al", "1d", 0.5, 0.5, 0.5]]}}, "values": {"formation_energy_eV_per_atom": -0.159, "energy_above_hull_meV_per_atom": 33, "cohesive_energy_eV_per_atom": 5.11, "band_gap_eV": 0.0, "states_at_fermi_level_per_eV_per_atom": 0.54, "unenhanced_sommerfeld_coefficient_mJ_per_K2_per_mol_of_atoms": 1.26, "density_g_per_cm3": 7.69, "volume_Å3_per_atom": 14.37, "magnetic_order": "antiferromagnetic", "kind_of_order_is_decided_in_this_method": true, "net_moment_μB_per_formula_unit": 0.0, "dimensions_of_bonding": 3, "is_polar": false, "nearest_neighbours_Å": {"V–Mo": 2.59, "V–Al": 2.68}, "neighbours": {"V1": "8 Mo at 2.67 Å and 6 V (2 at 3.02 and 4 at 3.09 Å)", "V2": "8 Mo (4 at 2.65 and 4 at 2.69 Å) and 6 V (1 at 2.94, 1 at 3.02 and 4 at 3.09 Å)", "V3": "4 Mo at 2.59 Å, 4 Al at 2.68 Å and 6 V (1 at 2.94, 4 at 3.09 and 1 at 3.11 Å)", "Mo1": "8 V (4 at 2.65 and 4 at 2.67 Å) and 6 Mo (1 at 3.04, 1 at 3.05 and 4 at 3.09 Å)", "Mo2": "8 V (4 at 2.59 and 4 at 2.69 Å), 1 Al at 2.93 Å and 5 Mo (1 at 3.05 and 4 at 3.09 Å)", "Al": "8 V at 2.68 Å, 2 Mo at 2.93 Å and 4 Al at 3.09 Å"}, "lowest_mixture_of_other_formulas": [{"formula": "V2Mo3", "space_group": "R-3m", "share_of_atoms": 0.6, "formation_energy_eV_per_atom": -0.137, "structure_is_from": "Alexandria"}, {"formula": "V3Al", "space_group": "Fm-3m", "share_of_atoms": 0.347, "formation_energy_eV_per_atom": -0.278, "structure_is_from": "our own calculations"}, {"formula": "Mo3Al", "space_group": "Pm-3n", "share_of_atoms": 0.053, "formation_energy_eV_per_atom": -0.257, "structure_is_from": "the Materials Project"}], "energy_above_that_mixture_meV_per_atom": 33}, "notes_on_the_results": {"notes": ["The relaxed crystal is itself among the listed phases, one from Alexandria.", "DFT often gives a metal weak moments that the real one lacks, so this one's may not be real."]}, "run_times": {"relaxation_and_ground_state": ["The learned potential PET-OMat, first guess at the structure, which DFT may not use (10 atoms): 12 s on 4 vCPUs (Intel Xeon).", "r²SCAN single point, 10 runs (10 atoms): from 11 s (64 k-points, spin-polarised) to 28 s (256 k-points, spin-polarised, light settings) on 4 vCPUs (AMD EPYC), summing to 3.0 min.", "r²SCAN single point, 5 runs (spin-polarised): from 12 s (20 atoms, 128 k-points, light settings) to 18 s (10 atoms, 676 k-points) on 16 vCPUs (AMD EPYC), summing to 70 s.", "r²SCAN relaxation, 3 runs (10 atoms, 288 k-points): from 8 s (5 steps) to 21 s (spin-polarised, 6 steps) on 16 vCPUs (AMD EPYC), summing to 41 s.", "r²SCAN single point with band energies (10 atoms, 676 k-points, bands at 162 k-points, spin-polarised): 22 s on 16 vCPUs (AMD EPYC).", "Together these used 48 vCPU-minutes."]}}